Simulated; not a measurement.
{"formula": "In3TeSe3", "space_group": "R-3", "property": "surface energy and work function", "of": {"face": "(1 0 -1 4)", "termination": "Se, with In at 0.46 Å beneath it as cut"}, "method": {"name": "r²SCAN+rVV10 on a slab", "program": "dft", "known_error": "In our r²SCAN tests, work functions were 0.2 eV too low on average and up to 0.7 (37 faces of 16 crystals), and five elements' mean surface energies within 21% of measurement; compounds' are untested."}, "notes": ["The surface stress is rough: in our test on one face of a metal, it went from 0.8 to 1.9 N/m with the mesh and the thickness.", "Layers, chains or molecules can stay where the learned potential left them, with forces under the limit, so the outer atoms' moves are unsure.", "The cut breaks 4.5 In–Se (2.67 Å) and 4.5 In–Te (3.09 Å) bonds per nm², for the two new faces together.", "The slab is bare and stoichiometric. A learned potential (PET-OMat) chose its cut and starting positions, from which r²SCAN+rVV10 relaxed it. A reconstruction may have been missed, and no other thickness was tried.", "The values leave out spin–orbit coupling."], "caution": "Some of these results are doubtful; see the notes after them.", "structure": {"cell": {"a": 6.995, "c": 29.294}, "sites": [["In", "18f", 0.0003, 0.3521, 0.4285], ["Te", "6c", 0, 0, 0.1668], ["Se", "18f", 0.0008, 0.3174, 0.6149]], "relaxed_in": "r²SCAN+rVV10", "starting_structure": "a calculated one from the Alexandria database", "slab": {"atoms": 42, "thickness_A": 14.0, "surface_cell": {"a": 7.0, "b": 12.67, "gamma": 90.0}}}, "values": {"surface_energy_J_per_m2": 0.42, "work_function_eV": 5.09, "tensile_surface_stress_averaged_over_directions_N_per_m": 0.3, "outer_atoms_move_out_from_slab_middle_A": {"Se": -0.17}}, "ground_state": {"method": "r²SCAN+rVV10", "program": "dft", "energy_above_hull_meV_per_atom": 109, "magnetic_order": "none"}, "notes_on_the_results": {"notes": ["Relaxing moves Te atoms by up to 2.1 Å, so the values are of a face that has rearranged, and may no longer end as it was cut."]}, "run_times": {"this_property": ["The learned potential PET-OMat, first guess at the structure, which DFT may not use (14 atoms): 13 s on 4 vCPUs (AMD EPYC).", "The learned potential PET-OMat, screening and relaxations of candidate slabs, 3 runs (at most 112 atoms): from 3.2 min (1 face) to 8.8 min (15 faces) on 16 vCPUs (AMD EPYC), summing to 16 min.", "r²SCAN+rVV10 relaxation in a fixed cell, 4 runs (cell with vacuum): from 30 s (28 atoms, 36 k-points, 4 steps) to 3.3 min (56 atoms, 12 k-points, 10 steps) on 16 vCPUs (AMD EPYC), summing to 8.6 min.", "r²SCAN+rVV10 single point, 7 runs: from 29 s (28 atoms, 64 k-points, cell with vacuum) to 2.6 min (42 atoms, 40 k-points, cell with vacuum) on 16 vCPUs (AMD EPYC), summing to 10 min.", "Together these used 9.2 vCPU-hours.", "These runs were for 4 cuts of its faces together."]}}